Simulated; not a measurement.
{"formula": "Rb2Na3ReO6", "space_group": "C2/m", "property": "point defect", "of": {"defect": "interstitial Rb"}, "method": {"name": "r²SCAN supercell at one k-point, searched from several starting structures in PBEsol, relaxed in VASP, given its energies by single points in our DFT code, corrected for its size, and set against HSE06's band edges", "program": "VASP 6.6.1 for the supercells' structures, with our DFT code for their energies, our DFT code for the band edges and the permittivity, and pydefect 0.10.1 for the correction", "known_error": "This sort of defect wasn't checked systematically, but donors' levels deeper than 0.1 eV were 0.4 eV from measured ones on average, and anion vacancies' 0.6 eV; formation energies were 0.5 eV off for Schottky and Frenkel pairs, nearly all in halides, and a like calculation of neutral oxygen vacancies was 0.8 eV off. All those tests but the oxygen vacancies' had VASP's energies for the supercells, and not our DFT code's. The cells weren't relaxed again in our DFT code, which would usually change the energies only slightly. A capture's relaxation and emission peak are more sensitive to that."}, "notes": ["Charges from +1 to −1 were calculated, in a supercell of 48 atoms whose images lie 9.6 Å apart. There, at one mean-value k-point, away from Γ, VASP relaxed 13 defect structures with PBEsol, and then, with r²SCAN, the best at each charge that the defect held. A relaxation stops, often at its first step in the second functional, once it is predicted to gain under 4 meV more in the first or 8 meV in the second, and that gain is counted. One that runs out of steps may have up to 50 meV left. The size correction (after Kumagai and Oba) uses a static permittivity of 10.0 to 17.6 by axis.", "Only its likeliest places were calculated, so a lower one may have been missed. Only the nearest neighbours are listed, so longer bonds may be left out. HSE06 often makes so wide a gap too narrow, by a few tenths of an eV or, in the widest, by over 2 eV, so levels may lie further from one edge or both than is given, and one just inside the true gap may be missed. The edges' error also passes into the formation energies of charged states, and of those with a shallow or localised carrier.", "The remaining notes are on the crystal's structure and ground state.", "The gap in r²SCAN is typically 20 to 30% too narrow, by our tests."], "values": {"host_band_gap_eV": 3.54, "stable_charges": [1, 0], "further_charges_may_be_stable": true, "transition_levels": [{"charges": "+1/0", "above_valence_band_eV": 2.54, "below_conduction_band_eV": 1.0, "kind": "electron localised at the defect"}], "formation_energy_with_fermi_level_at_valence_band_top_eV": {"+1": -1.72, "0": null}, "formation_energy_with_fermi_level_in_mid_gap_eV": 0.05, "growth_for_these_energies": {"favours_the_defect": "most", "chemical_potentials_from_elements_at_0_K_eV": {"Rb": -0.04}, "in_equilibrium_with": ["the phases into which the crystal would decompose, in its place", "solid Na₅ReO₆ from the Materials Project", "solid Rb₅ReO₆ (structure by analogy)", "solid Na₂O from the Materials Project", "solid Rb₃ReO₄ (structure by analogy)"]}, "opposite_growth": {"chemical_potentials_from_elements_at_0_K_eV": {"Rb": -1.26}, "in_equilibrium_with": ["the phases into which the crystal would decompose, in its place", "O₂ gas at 1000 K and 1 bar", "solid Rb₅ReO₆ (structure by analogy)", "solid Rb₃ReO₅ (structure by analogy)"], "adds_to_formation_energy_eV": 1.21}, "unpaired_electrons": {"+1": 0, "0": 1}, "capture_of_a_carrier": {"charge_before": 0, "captures": "hole", "zero_phonon_line_eV": 2.54, "relaxation_energy_eV": 0.74, "mean_phonon_energy_meV": 75, "huang_rhys_factor": 9.8, "classical_barrier_to_nonradiative_capture_eV": 1.1, "emission_peak_if_radiative_eV": 1.8, "emission_width_at_300_K_eV": 0.59}}, "structure": {"cell": {"a": 5.78, "b": 10.392, "c": 6.466, "beta": 115.15}, "sites": [["Rb", "4g", 0, 0.3251, 0], ["Na", "2a", 0, 0, 0], ["Na", "4h", 0, 0.1659, 0.5], ["Re", "2d", 0, 0.5, 0.5], ["O", "4i", 0.3033, 0, 0.6673], ["O", "8j", 0.2179, 0.371, 0.6952]], "relaxed_in": "r²SCAN", "starting_structure": "a calculated one from the Open Quantum Materials Database"}, "ground_state": {"method": "r²SCAN", "program": "our DFT code", "energy_above_hull_meV_per_atom": 43, "magnetic_order": "none"}, "notes_on_the_results": {"notes": ["Aligned by the mean electrostatic potential, HSE06's valence-band top lies 0.73 eV below r²SCAN's, and its conduction-band bottom 0.31 eV above r²SCAN's, whose gap is 2.50 eV with the supercell's settings. These values leave out spin–orbit coupling, which narrows the ground state's gap by 0.05 eV. Unless it is said below, a deep level stays put while those edges move, so its depth changes by that edge's shift.", "The formation energies and levels are from single points in our DFT code with r²SCAN, at the same k-point, on the structures that VASP relaxed: the perfect cell's and the defect's at a charge of +1, and also as the trapped electron distorts it. The elements' energies are our DFT code's too, as the chemical potentials are. The structures, the spins, the orbitals that decide which states count and the relaxation that follows a capture are VASP's. So are r²SCAN's own gap and band edges above, and the energy by which the perfect crystal traps a carrier, which therefore compares only roughly with the energies here.", "At the level (+1/0) the electron is localised on a single Re (one with 6 O neighbours). Its energy is taken from the orbital that it fills, in the distorted cell with that orbital empty, since r²SCAN would spread it out, and moves with the conduction-band bottom from r²SCAN to HSE06. It isn't known whether the defect can turn negative, since no starting structure put a second electron into the first one's distortion.", "At a charge of +1, it has 6 O at 2.62 to 2.79 Å and 1 Na at 2.97 Å, and one Na atom has moved 2.9 Å away from it. At a charge of 0 the defect has the localised electron. 65% of its orbital is on one Re, with 23% in all on three O nearby. The Re's 6 bonds to O, of 1.87 to 1.95 Å, lengthen by between 0.00 and 0.08 Å.", "These energies put the crystal 43 meV per atom above its competing phases of other formulas, so it is taken as level with them, which narrows the chemical potentials' range or fixes them. From its element at 0 K, whatever else that would form, it costs 0.04 eV less.", "At a charge of 0 the defect can capture a hole from the valence-band top, which frees 2.54 eV. The atoms then move, and give 0.74 eV to phonons, so the emission peaks at 1.80 eV. Of that relaxation, 0.35 eV is the correction for the cell's size, mostly for the ions' polarisation beyond it. The motion and its forces are only those within the cell. By the forces that set off that motion, the phonons' mean energy is 75 meV, and so the Huang–Rhys factor is 9.8. That makes the band 0.56 eV wide at half its height in the cold, and 0.59 eV at 300 K. The two states' parabolas cross 1.1 eV up, which is the classical barrier to capture without light. Any error in HSE06's gap passes into these energies. Stiff modes rule the phonons' mean energy, so the Huang–Rhys factor is a lower bound. The hole is taken from its band's edge, though by this method it first traps itself in this crystal, by 1.04 eV, which would lower the zero-phonon line by as much. In our tests in GaN, this method's emission peaks were 0.15 to 0.9 eV too low.", "At a charge of +1, six of the structures began with this Rb exchanged with a nearby Na or Re, or in a further void, between cations. Low-lying results were relaxed at neighbouring charges too. At least one of those runs didn't settle, or rearranged the whole cell, and is left out. The promising ones were relaxed with r²SCAN too, and were to count only where they lay over 0.05 eV below the best other structure. In VASP's runs with r²SCAN, those led to a lower structure than the rest of the search did, by 0.18 eV at +1. At +1 this Rb has taken the place of one Na, and lies 0.13 Å from that site. So the defect is there really Rb on Na's site, with an interstitial Na 2.97 Å away. At +1 that Na has 3 O at 2.20 to 2.25 Å and 2 Na at 2.59 to 2.63 Å. No barrier between the forms was calculated, so a higher one may persist, with other levels. With a shallow or a trapped carrier, the defect keeps the form that it has at the charge which binds that carrier. The distortions that might trap a carrier at +1 were sought only on the Rb and the atoms nearest it, which needn't include the displaced Na. Once this Rb has the site of one Na or Re, and that atom lies about 3.6 Å away or more, the two are taken as separate defects, and aren't counted here. Those may together cost less.", "By this method an electron also traps itself in the perfect crystal, by 0.60 eV, so no more than the rest of its depth binds it to the defect.", "O₂ is taken as no richer than at 1000 K and 1 bar, and all else is at 0 K. With the Fermi level near enough to the valence-band top its energy is below zero, so it would form until it had pushed the Fermi level back.", "At one or more charges, the potentials at the distant atoms, on which the correction for the supercell's size is aligned, disagree among themselves. So that correction is unusually uncertain there, and the values that it's likeliest to spoil aren't given."]}, "run_times": {"this_property": ["Our DFT code, r²SCAN single point (12 atoms, 4×4×4 k-mesh): 11 s on 4 vCPUs (Intel Xeon).", "Our DFT code, HSE06 single point (12 atoms, 4×4×4 k-mesh): 22 s on 16 vCPUs (AMD EPYC).", "Our DFT code, r²SCAN single point with band energies (12 atoms, 5×5×5 k-mesh, bands at 4 k-points): 13 s on 4 vCPUs (Intel Xeon).", "Our DFT code, r²SCAN DFPT Γ-point phonons, permittivity and Born charges with their ground state (12 atoms, 100 k-points, further k-points of its own for the field's response): 41 s on 16 vCPUs (Intel Xeon).", "pydefect, finite-size charge corrections, 27 runs: 2 to 4 s each on 4 vCPUs, summing to 72 s.", "Our DFT code, r²SCAN single point, 3 runs (1 k-point): from 9 s (49 atoms, charged cell) to 24 s (48 atoms) on 4 vCPUs (Intel Xeon), summing to 44 s.", "Our DFT code, r²SCAN single point with band energies (12 atoms, 5×5×5 k-mesh, bands at 14 k-points): 19 s on 4 vCPUs (Intel Xeon).", "Its runs, timed or not, include those on the perfect crystal, and any on an element, but not those behind its hull of competing phases."]}}